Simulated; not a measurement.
{"formula": "In2SbP", "space_group": "I-42d", "property": "Seebeck coefficient against doping and temperature", "of": {"carriers": "holes"}, "method": {"name": "Boltzmann equation at a constant relaxation time, on r²SCAN's bands with spin–orbit coupling and without rVV10", "program": "The DFT code and BoltzTraP2 26.3.1", "known_error": "In our tests on 18 doped crystals with gaps under 1 eV in r²SCAN, it missed 76 measured coefficients by 24 μV/K in the median, and nine in ten by under 100."}, "notes": ["BoltzTraP2 interpolated the bands from 150 k-points that symmetry leaves distinct, and misses further points near the edges by about 1 meV.", "Each mass is that of one parabolic band with as many holes and the same conductivity or Seebeck coefficient. Those are of the holes alone, and count the undoped crystal's own among them.", "The values without an axis are for grains of all orientations side by side.", "While one sign of carrier conducts, the coefficient depends on how the relaxation time changes with energy, and not on its length. The second set of values has scattering in proportion to the density of states, which in doped crystals missed measurements by more, nearly always falling short, and sometimes had the wrong sign.", "Doping only moves the Fermi level in the static crystal's bands, which is crude at 10²¹ per cm³. Phonon drag and polarons are left out, and whether the crystal can be so doped or so heated isn't calculated.", "The remaining notes are on the crystal's structure and ground state.", "With spin–orbit coupling a gap in r²SCAN+rVV10 is usually too narrow, so it needn't be nearer the real one than the gap without."], "caution": "Some of these results are doubtful; see the notes after them.", "structure": {"cell": {"a": 6.208, "c": 12.323}, "sites": [["In", "8d", 0.2835, 0.25, 0.125], ["Sb", "4a", 0, 0, 0], ["P", "4b", 0, 0, 0.5]], "relaxed_in": "r²SCAN+rVV10", "starting_structure": "a calculated one from the Alexandria database"}, "values": {"net_doping_per_cm3": [1e+18, 1e+19, 1e+20, 1e+21], "seebeck_coefficient_microvolt_per_K": {"300 K": [390, 220, 98, 37], "600 K": [459, 342, 176, 73], "900 K": [-49, 379, 237, 104]}, "seebeck_coefficient_with_scattering_by_density_of_states_microvolt_per_K": {"300 K": [249, 96, 45, 13], "600 K": [-273, 188, 90, 27], "900 K": [-243, -201, 115, 42]}, "seebeck_coefficient_by_axis_microvolt_per_K": {"a": {"300 K": [418, 236, 97, 38], "600 K": [464, 347, 176, 73], "900 K": [-51, 380, 236, 102]}, "c": {"300 K": [355, 194, 100, 37], "600 K": [451, 333, 177, 74], "900 K": [-44, 377, 238, 107]}}, "conductivity_over_relaxation_time_1e18_per_ohm_m_s": {"300 K": [0.077, 0.68, 5.6, 44], "600 K": [0.064, 0.58, 5.3, 43], "900 K": [0.24, 0.55, 5.0, 42]}, "conductivity_over_relaxation_time_by_axis_1e18_per_ohm_m_s": {"a": {"300 K": [0.064, 0.62, 5.5, 42], "600 K": [0.06, 0.55, 5.1, 42], "900 K": [0.23, 0.52, 4.8, 41]}, "c": {"300 K": [0.1, 0.82, 5.8, 47], "600 K": [0.071, 0.64, 5.6, 47], "900 K": [0.25, 0.59, 5.3, 46]}}, "undoped_seebeck_coefficient_microvolt_per_K": {"300 K": -532, "600 K": -270, "900 K": -179}, "undoped_seebeck_coefficient_with_scattering_by_density_of_states_microvolt_per_K": {"300 K": -656, "600 K": -312, "900 K": -200}, "undoped_seebeck_coefficient_by_axis_microvolt_per_K": {"a": {"300 K": -557, "600 K": -273, "900 K": -181}, "c": {"300 K": -491, "600 K": -265, "900 K": -175}}, "undoped_conductivity_over_relaxation_time_1e18_per_ohm_m_s": {"300 K": 0.00034, "600 K": 0.051, "900 K": 0.33}, "undoped_conductivity_over_relaxation_time_by_axis_1e18_per_ohm_m_s": {"a": {"300 K": 0.00032, "600 K": 0.049, "900 K": 0.32}, "c": {"300 K": 0.00039, "600 K": 0.055, "900 K": 0.35}}, "undoped_carriers_of_each_sign_per_cm3": {"300 K": 490000000000000.0, "600 K": 9e+16, "900 K": 7.2e+17}, "fermi_level_below_the_valence_band_top_eV": {"300 K": [-0.04, 0.03, 0.13, 0.4], "600 K": [-0.17, -0.04, 0.1, 0.38], "900 K": [-0.3, -0.14, 0.06, 0.36]}, "conductivity_mass_in_electron_masses": {"300 K": [0.37, 0.41, 0.51, 0.64], "600 K": [0.48, 0.49, 0.54, 0.65], "900 K": [0.54, 0.54, 0.57, 0.66]}, "seebeck_mass_in_electron_masses": {"300 K": [0.45, 0.53, 0.76, 1.2], "600 K": [0.69, 0.72, 0.84, 1.3], "900 K": [0.86, 0.87, 0.94, 1.3]}, "highest_power_factor_over_relaxation_time_1e10_W_per_m_K2_s": {"300 K": 6.1, "600 K": 23, "900 K": 46}, "doping_at_that_power_factor_per_cm3": {"300 K": 1e+21, "600 K": 1e+21, "900 K": 1e+21}, "seebeck_coefficient_at_that_power_factor_microvolt_per_K": {"300 K": 37, "600 K": 73, "900 K": 104}, "with_a_coefficient_of_at_least_100_microvolt_per_K": {"highest_power_factor_over_relaxation_time_1e10_W_per_m_K2_s": {"300 K": 5.3, "600 K": 21}, "doping_at_that_power_factor_per_cm3": {"300 K": 9e+19, "600 K": 4e+20}, "seebeck_coefficient_at_that_power_factor_microvolt_per_K": {"300 K": 102, "600 K": 101}}, "gap_of_these_bands_eV": 0.39}, "ground_state": {"method": "r²SCAN+rVV10", "program": "dft", "energy_above_hull_meV_per_atom": 22, "magnetic_order": "none"}, "notes_on_the_results": {"notes": ["The undoped crystal's own electrons and holes change the coefficient by 10 μV/K or more up to 10¹⁸ per cm³ at 600 K and up to 10¹⁹ at 900 K, and the second set's often at heavier doping and lower temperature too. Those values, of which some even have their sign reversed, hang on the gap, and on giving electrons and holes the same relaxation time. r²SCAN usually makes a gap too narrow. HSE06 gives these bands a gap of 0.69 eV.", "The bands have a gap of 0.39 eV, against a gap of 0.50 eV without spin–orbit coupling.", "Within 0.3 eV of their top, the valence bands have maxima at Γ (one valley).", "The undoped values hang on the gap, and the coefficient above all on the assumption that electrons and holes have the same relaxation time. At 300 and 600 K they hold only for a perfect crystal, since a real one's defects can outnumber so few carriers.", "The highest power factor is sought among the dopings of 10¹⁷ to 10²¹ per cm³ that give the coefficient the carriers' own sign, and leave the Fermi level within 0.5 eV of the gap. At 300, 600 and 900 K it is still rising at one of those limits. At 300 and 600 K its coefficient is under 100 μV/K in size, so the carriers' own conduction of heat would leave a poor thermoelectric.", "The remaining notes are on the crystal's structure and ground state.", "In r²SCAN+rVV10, a gap as narrow as this crystal's is often half the real one, or less."]}, "run_times": {"this_property": ["r²SCAN single point, 2 runs (8 atoms): 7 s (36 k-points) and 12 s (144 k-points) on 4 vCPUs (Intel Xeon 6975P-C).", "r²SCAN single point with band energies, 2 runs (8 atoms, 5×5×5 k-mesh): 10 s (bands at 3 k-points) and 19 s (bands at 61 k-points) on 4 vCPUs.", "r²SCAN+SOC single point with band energies, 2 runs (8 atoms, 75 k-points): 49 s (bands at 67 k-points) and 69 s (bands at 22 k-points) on 4 vCPUs (Intel Xeon).", "r²SCAN+SOC single point with band energies, 2 runs (8 atoms, 75 k-points): 9 s (bands at 25 k-points) and 35 s (bands at 68 k-points) on 16 vCPUs (AMD EPYC).", "BoltzTraP2, band interpolation and Boltzmann transport (8 atoms, 10 bands, 150 irreducible k-points): 8 s on 4 vCPUs (AMD EPYC).", "BoltzTraP2, band interpolation and search for valleys (8 atoms, 10 bands, 150 irreducible k-points): 7 s on 4 vCPUs (AMD EPYC).", "Together these used 24 vCPU-minutes."]}}